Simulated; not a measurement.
{"material": "amorphous Ta₂O₅", "defect": "Cd in place of Ta", "method": "These results are calculated by density functional theory, in the hybrid HSE06 unless a key names another functional. The film is modelled by 6 periodic cells, with no surface, which were chosen from 8 for a low energy and a wide gap. First the learned potential PET-MAD-S 1.6 quenched them from the melt at about 70 K/ps, with springs to keep hot anions from pairing. r²SCAN then aged each by keeping whichever of over 100 local disturbances lowered it, and r²SCAN+rVV10 relaxed it to zero stress. Plain r²SCAN then relaxed its atoms once more. Each site is a random Ta atom of a cell. The film only relaxes about the defect, and isn't melted or annealed with it, so an impurity that was there during growth may be bonded otherwise. Our plane-wave PAW DFT code relaxed each charge at fixed volume and spin, first in r²SCAN (500 eV) from distorted starts and from the neighbouring charges' structures, and then in HSE06 (450 eV) from the best of those, at Γ. Spin–orbit coupling and zero-point motion are left out. Charged cells have Kumagai and Oba's correction, and vertical levels that of Gake et al., both in our own code, with the film's dielectric constants from perturbation theory in r²SCAN, at Γ in one to three of its cells.", "known_error": "In our tests, mostly on vacancies, H and main-group guests in oxides and nitrides, a site's thermodynamic level in HSE06 moved by 0.05 eV in VASP at the same structures (root mean square), by 0.2 in a cell four times as large, and by 0.2 with 60% more starts, which moved a mean of six sites by 0.1. Most hardly moved, and a few by 1 eV or more. Those starts moved HSE06's vertical levels by 0.4 eV, and formation energies in both HSE06 and r²SCAN by 0.2, apart from two sites in Si₃N₄. Where we compared them, HSE06's gaps of such cells lay from about 1.5 eV under measured ones (SiO₂ and AlN) to about 1 over (Nb₂O₅), so whether a level near an edge is in a real film's gap isn't settled.", "check_against_measurements": "In HSE06, eleven vertical levels in amorphous oxides were 0.9 eV from measured absorption, photoemission and detrapping energies (root mean square), which misses our bar of 0.6, though an absorption also has the attraction that these leave out. The error in a change was 1.2 eV, against 2.1 for predicting none. HSE06's thermodynamic levels in two silicate glasses failed against redox potentials in melts: under 80% of pairs were in order, and changes were worse than predicting none. A melt compensates each charge and these cells don't, and the errors follow the defect's charge, by about 1 eV for each unit.", "definitions": "A level is the Fermi level at which two relaxed charges are equal in energy, whatever barrier lies between them. A vertical level keeps the atoms of its first charge, and has no attraction between electron and hole. Each method's edges are its own highest filled and lowest empty levels of the same cell with nothing added. They can be tail states, and they and the film's own traps can lie on the miscoordinated atoms that a fast quench leaves. U is the level at which a charge gains an electron less that at which it loses one. It is given only at sites where every carrier is on or beside the defect, and the spin on the Cd changes in both steps with no bond between anions made or broken, so its mean needn't be the difference of the mean levels. A carrier counts as spread if under about half of it lies in a sphere of 15 atoms' volume. So small a cell can't hold a shallow, hydrogen-like state. A state with no unpaired electron is spin-restricted. Each method has its own state of each charge, which is the lowest that it found, except that one with a spread carrier has to be 0.7 eV lower to count, and one with a carrier trapped elsewhere 0.5 eV. Charges that weren't tried can be lower, as the film itself can trap further carriers. A bond is any contact within 0.45 Å of the covalent radii's sum that no third atom bridges at over 80°. Formation energies have the Fermi level at the method's own valence edge, and exchange atoms with hcp Cd and bcc Ta. They leave out what the glass itself gained, where undoing the defect shows a gain. If the Cd held all the change, its formal valence would be the charge plus 5. An atom's spin or share is that in its Voronoi cell.", "charges_tried": ["−1", "−2", "−3"], "site": "6 of 6", "place_angstrom": [5.14, 0.19, 4.53], "bonds_of_the_Ta_that_was_there_in_r2scan": "O at 1.87, O at 1.90, O at 1.98, O at 2.02, O at 2.04, O at 2.14 Å", "the_host_cells_atoms_by_number_of_bonds_in_r2scan": {"O": {"2": 54, "3": 21}, "Ta": {"4": 1, "5": 9, "6": 18, "7": 2}}, "structure_before_relaxing_made_from_the_r2scan_host": {"lattice_angstrom": [[11.771, -0.259, -0.158], [-0.258, 11.714, 0.072], [-0.147, 0.063, 10.835]], "positions_angstrom": {"O1": [6.88, 5.65, 2.78], "O2": [3.8, 0.93, 8.19], "O3": [10.75, 1.14, 3.87], "O4": [6.19, 8.53, 7.12], "O5": [8.62, 11.17, 3.33], "O6": [0.07, 5.25, 7.31], "O7": [11.25, 5.93, 4.68], "O8": [5.7, 2.17, 9.89], "O9": [7.59, 6.25, 7.73], "O10": [4.79, 5.9, 7.98], "O11": [0.36, 3.97, 9.86], "O12": [8.88, 4.71, 0.42], "O13": [8.34, 9.63, 6.53], "O14": [4.68, 4.22, 3.54], "O15": [10.03, 8.7, 3.91], "O16": [6.92, 3.32, 1.42], "O17": [3.72, 3.0, 0.75], "O18": [0.02, 7.33, 10.18], "O19": [7.99, 8.76, 2.0], "O20": [2.47, 4.02, 6.28], "O21": [2.38, 10.32, 9.46], "O22": [5.54, 10.63, 3.24], "O23": [1.29, 1.76, 7.26], "O24": [2.24, 11.01, 6.67], "O25": [1.93, 5.25, 3.95], "O26": [4.18, 1.75, 5.39], "O27": [5.2, 10.63, 8.81], "O28": [0.22, 9.36, 5.98], "O29": [8.71, 3.28, 3.51], "O30": [5.91, 9.42, 0.52], "O31": [2.63, 3.12, 8.89], "O32": [11.24, 0.87, 9.79], "O33": [4.19, 6.58, 5.5], "O34": [7.0, 7.18, 4.82], "O35": [10.67, 11.43, 1.7], "O36": [6.95, 1.12, 4.34], "O37": [3.32, 9.97, 1.47], "O38": [2.08, 2.46, 3.25], "O39": [4.24, 0.28, 0.14], "O40": [1.94, 1.11, 10.06], "O41": [7.75, 3.27, 7.35], "O42": [1.88, 0.48, 1.67], "O43": [-0.07, 3.37, 5.35], "O44": [5.27, 11.01, 6.23], "O45": [9.28, 1.61, 5.73], "O46": [8.77, 1.92, 9.84], "O47": [9.37, 9.86, 0.3], "O48": [9.12, 7.62, 10.1], "O49": [10.74, 8.2, 1.55], "O50": [4.25, 6.86, 3.08], "O51": [7.81, 0.35, 7.66], "O52": [9.7, 5.87, 2.59], "O53": [6.9, 6.97, 10.6], "O54": [10.74, 9.3, 8.57], "O55": [1.86, 6.74, 6.01], "O56": [1.03, 7.52, 3.08], "O57": [8.87, 1.57, 1.63], "O58": [0.51, 10.06, 0.28], "O59": [6.21, 4.84, 5.71], "O60": [0.43, 10.75, 3.52], "O61": [9.99, 5.4, 8.98], "O62": [2.64, 8.86, 4.65], "O63": [4.86, 3.24, 7.58], "O64": [4.79, 1.31, 2.74], "O65": [1.16, 0.84, 4.98], "O66": [9.68, 7.58, 6.49], "O67": [11.65, 2.16, 1.5], "O68": [6.76, 0.35, 0.83], "O69": [10.55, 11.29, 6.5], "O70": [6.91, 4.48, 9.39], "O71": [3.49, 8.67, 7.61], "O72": [2.02, 6.32, 8.67], "O73": [3.15, 11.3, 4.21], "O74": [10.78, 2.15, 7.67], "O75": [7.52, 9.66, 9.23], "Ta76": [7.51, 8.73, 10.9], "Ta77": [8.28, 4.61, 2.24], "Ta78": [7.33, 2.0, 0.21], "Ta79": [5.55, 5.86, 4.2], "Ta80": [9.51, 9.79, 2.37], "Ta81": [8.82, 1.89, 7.7], "Ta82": [6.67, 10.31, 7.66], "Ta83": [0.74, 2.27, 9.05], "Ta84": [7.74, 7.66, 6.42], "Ta85": [3.79, 2.84, 2.63], "Ta86": [1.61, 10.39, 4.97], "Ta87": [8.26, 5.8, 9.72], "Ta88": [2.67, 7.04, 4.08], "Ta89": [10.46, 1.18, 0.57], "Ta90": [0.7, 1.01, 3.05], "Ta91": [11.39, 1.3, 5.82], "Ta92": [3.27, 2.45, 6.86], "Ta93": [0.82, 4.99, 5.5], "Ta94": [3.26, 6.86, 7.36], "Ta95": [0.15, 5.69, 9.08], "Ta96": [8.71, 1.35, 3.82], "Ta97": [3.45, 10.6, 8.03], "Ta98": [10.39, 9.36, 6.75], "Ta99": [3.81, 2.0, 9.96], "Ta100": [5.1, 10.8, 1.44], "Ta101": [10.8, 8.6, 10.43], "Ta102": [10.94, 7.14, 3.25], "Ta103": [6.14, 4.61, 7.6], "Ta104": [2.13, 10.98, 0.42], "Cd105": [5.14, 0.19, 4.53]}}, "gap_in_hse06_ev": 4.88, "gap_in_r2scan_ev": 3.79, "levels": [{"charges": "−1/−2", "above_valence_edge_in_hse06_ev": 2.98, "below_conduction_edge_in_hse06_ev": 1.89, "above_valence_edge_in_r2scan_ev": 1.74, "notes_on_hse06": ["Here a carrier lies mainly on the film's atoms beyond the defect's first neighbours at charge −1, in a trap that the film has anyway or that the defect made."]}, {"charges": "−2/−3", "above_valence_edge_in_hse06_ev": 1.43, "below_conduction_edge_in_hse06_ev": 3.44, "above_valence_edge_in_r2scan_ev": 1.01, "notes_on_hse06": ["Here the spin changes on the atoms beside the Cd, and hardly on the Cd itself."]}, {"charges": "−1/−3", "above_valence_edge_in_hse06_ev": 2.21, "below_conduction_edge_in_hse06_ev": 2.67, "above_valence_edge_in_r2scan_ev": 1.37, "notes_on_hse06": ["Here a carrier lies mainly on the film's atoms beyond the defect's first neighbours at charge −1, in a trap that the film has anyway or that the defect made."]}], "vertical_levels": [{"from_charge": "−2", "to_charge": "−3", "above_valence_edge_in_hse06_ev": 3.46, "below_conduction_edge_in_hse06_ev": 1.41}], "states_in_hse06": [{"charge": "−1", "unpaired_electrons": 0, "carriers": "some trapped elsewhere in the film", "lowest_of_the_charges_tried_at_fermi_levels": "below 2.21 eV", "formation_energy_in_r2scan_ev": 9.78, "correction_included_in_hse06_ev": 0.19, "bonds_of_the_added_Cd": "O at 2.15, O at 2.17, O at 2.18, O at 2.19 Å", "new_bonds_between_anions": ["O42–O73 at 1.42 Å"], "trapped_pairs": [{"what": "two holes, in a new bond", "mainly_on": [{"atom": "O42", "from_the_added_atom_angstrom": 4.3, "bonds": "O at 1.42, Ta at 2.02, Ta at 2.21 Å"}, {"atom": "O73", "from_the_added_atom_angstrom": 3.1, "bonds": "O at 1.42, Ta at 2.07, Ta at 2.25 Å"}]}], "other_minima": [{"uncorrected_energy_over_this_in_hse06_ev": 0.68, "unpaired_electrons": 0, "carriers": "on or beside the defect"}], "unpaired_electrons_tried_in_either_method": [0, 2], "starts": {"HSE06": 4, "r²SCAN": 18}, "largest_force_ev_per_angstrom": 0.029, "relaxed_positions_of_atoms_that_moved_over_0.15_angstrom": {"O1": [7.09, 5.66, 3.01], "O2": [3.82, 0.98, 7.6], "O3": [10.92, 1.28, 3.99], "O4": [6.28, 8.38, 7.44], "O5": [8.94, 11.1, 3.46], "O6": [-0.22, 5.66, 7.22], "O7": [11.27, 5.71, 4.42], "O8": [5.47, 2.5, 10.35], "O9": [7.77, 6.29, 8.01], "O11": [0.6, 4.02, 9.52], "O12": [8.56, 4.21, 0.33], "O13": [8.26, 9.58, 6.65], "O14": [4.87, 4.45, 3.98], "O15": [10.19, 8.33, 3.8], "O16": [6.89, 3.14, 1.83], "O17": [3.53, 3.41, 1.38], "O18": [0.18, 7.32, 10.24], "O19": [8.37, 8.77, 2.07], "O20": [2.28, 4.51, 6.88], "O21": [2.31, 10.75, 8.98], "O22": [5.09, 10.55, 2.85], "O23": [1.18, 1.88, 7.57], "O24": [2.85, 10.86, 5.87], "O25": [2.14, 5.02, 4.15], "O26": [3.13, 2.58, 5.29], "O27": [5.11, 10.57, 8.96], "O28": [0.24, 9.38, 6.14], "O29": [9.03, 3.31, 3.43], "O30": [6.07, 9.18, 0.59], "O31": [3.14, 3.23, 9.15], "O32": [11.0, 0.25, 9.42], "O33": [4.15, 6.73, 5.43], "O34": [6.81, 7.74, 4.7], "O35": [10.89, 11.77, 1.75], "O36": [7.22, 1.14, 4.21], "O37": [3.39, 9.76, 0.65], "O38": [1.68, 2.43, 2.99], "O39": [4.09, 0.47, 0.34], "O40": [1.79, 1.35, 10.38], "O42": [1.91, -0.2, 1.94], "O43": [0.08, 3.35, 5.63], "O44": [5.36, 10.77, 6.49], "O46": [8.53, 1.66, 9.78], "O47": [9.51, 10.22, 0.49], "O48": [9.23, 7.69, 10.21], "O49": [11.03, 8.31, 1.47], "O51": [7.68, 0.31, 7.59], "O52": [9.78, 5.77, 2.08], "O53": [7.15, 6.88, 10.97], "O54": [10.65, 9.15, 8.52], "O55": [1.78, 6.9, 5.83], "O56": [1.11, 7.01, 2.76], "O57": [8.86, 1.38, 1.56], "O58": [0.54, 10.18, 0.0], "O59": [6.65, 5.68, 5.94], "O60": [-0.08, 10.54, 3.65], "O61": [10.06, 5.38, 9.33], "O62": [2.34, 8.83, 4.15], "O63": [4.95, 3.47, 7.15], "O64": [4.55, 1.7, 3.28], "O65": [1.05, 0.56, 5.19], "O66": [9.53, 7.57, 6.32], "O67": [11.2, 2.14, 0.06], "O68": [6.68, 0.35, 0.68], "O70": [6.73, 4.62, 9.42], "O71": [3.41, 8.74, 7.49], "O72": [1.92, 6.55, 8.59], "O73": [2.26, 11.5, 3.3], "O74": [10.57, 2.14, 7.81], "O75": [7.63, 9.79, 9.47], "Ta76": [7.7, 8.73, 11.12], "Ta78": [7.27, 2.08, 0.35], "Ta79": [5.64, 6.2, 4.19], "Ta80": [9.95, 9.87, 2.5], "Ta81": [8.65, 1.86, 7.57], "Ta82": [6.69, 10.21, 7.89], "Ta83": [0.3, 2.11, 9.35], "Ta84": [7.61, 7.55, 6.39], "Ta85": [3.55, 3.14, 3.45], "Ta86": [1.39, 10.21, 4.92], "Ta88": [2.64, 6.93, 3.95], "Ta89": [10.13, 0.63, 0.14], "Ta90": [0.75, 0.87, 3.21], "Ta91": [11.39, 1.28, 5.98], "Ta92": [3.18, 2.77, 7.15], "Ta93": [0.83, 5.04, 5.67], "Ta96": [8.88, 1.33, 3.66], "Ta97": [3.72, 10.8, 7.61], "Ta98": [10.24, 9.33, 6.77], "Ta99": [3.62, 2.43, 10.73], "Ta100": [5.07, 10.67, 1.11], "Ta101": [10.96, 8.54, 10.4], "Ta102": [11.0, 6.86, 2.97], "Ta103": [6.16, 4.82, 7.64], "Ta104": [2.2, 11.0, -0.06], "Cd105": [5.34, 0.09, 4.53]}}, {"charge": "−2", "unpaired_electrons": 1, "carriers": "on or beside the defect", "formation_energy_in_r2scan_ev": 11.52, "correction_included_in_hse06_ev": 0.33, "bonds_of_the_added_Cd": "O at 2.13, O at 2.13, O at 2.18, O at 2.23 Å", "atoms_with_most_spin": [{"atom": "O64", "spin": 0.76, "from_the_added_atom_angstrom": 2.2, "bonds": "Ta at 1.92, Cd at 2.23 Å"}, {"atom": "O26", "spin": 0.25, "from_the_added_atom_angstrom": 3.5, "bonds": "Ta at 1.93, Ta at 1.95 Å"}], "other_minima": [{"uncorrected_energy_over_this_in_hse06_ev": -0.31, "unpaired_electrons": 1, "carriers": "some trapped elsewhere in the film"}, {"uncorrected_energy_over_this_in_hse06_ev": 0.42, "unpaired_electrons": 1}], "unpaired_electrons_tried_in_either_method": [1], "starts": {"HSE06": 3, "r²SCAN": 12}, "largest_force_ev_per_angstrom": 0.025, "relaxed_positions_of_atoms_that_moved_over_0.15_angstrom": {"O1": [7.1, 5.62, 3.05], "O2": [3.84, 1.0, 7.66], "O3": [10.96, 1.19, 3.96], "O4": [6.28, 8.36, 7.48], "O5": [8.92, 11.01, 3.48], "O6": [-0.21, 5.64, 7.24], "O7": [11.28, 5.68, 4.42], "O8": [5.55, 2.51, 10.32], "O9": [7.78, 6.27, 8.01], "O11": [0.66, 4.03, 9.57], "O12": [8.55, 4.15, 0.33], "O13": [8.21, 9.6, 6.65], "O14": [4.82, 4.51, 3.94], "O15": [10.15, 8.28, 3.79], "O16": [6.9, 3.07, 1.83], "O17": [3.6, 3.29, 1.47], "O19": [8.34, 8.76, 2.05], "O20": [2.31, 4.46, 6.82], "O21": [2.24, 10.83, 9.07], "O22": [5.17, 10.68, 2.82], "O23": [1.21, 1.96, 7.52], "O24": [2.73, 10.68, 6.18], "O25": [2.19, 4.98, 4.14], "O26": [3.21, 2.59, 5.29], "O27": [5.13, 10.55, 9.08], "O28": [0.11, 9.47, 6.04], "O29": [9.06, 3.25, 3.41], "O30": [6.04, 9.13, 0.61], "O31": [3.34, 3.41, 9.12], "O32": [11.17, 0.2, 9.46], "O33": [4.18, 6.73, 5.46], "O34": [6.81, 7.78, 4.71], "O35": [10.77, 11.67, 1.78], "O36": [7.25, 1.09, 4.16], "O37": [3.3, 9.91, 0.83], "O38": [1.6, 2.5, 3.16], "O39": [4.16, 0.53, 0.3], "O40": [1.98, 1.5, 10.06], "O42": [1.61, 0.49, 1.37], "O43": [0.03, 3.37, 5.62], "O44": [5.3, 10.77, 6.59], "O46": [8.59, 1.6, 9.78], "O47": [9.6, 10.07, 0.41], "O49": [10.98, 8.2, 1.47], "O51": [7.67, 0.31, 7.6], "O52": [9.78, 5.71, 2.1], "O53": [7.14, 6.82, 11.0], "O54": [10.68, 9.16, 8.53], "O55": [1.8, 6.89, 5.85], "O56": [1.14, 7.04, 2.84], "O57": [8.89, 1.35, 1.55], "O58": [0.64, 9.99, 0.07], "O59": [6.67, 5.69, 5.92], "O60": [-0.07, 10.47, 3.56], "O61": [10.05, 5.29, 9.33], "O62": [2.5, 8.84, 4.21], "O63": [5.04, 3.43, 7.07], "O64": [4.43, 1.75, 3.64], "O65": [1.0, 0.5, 5.3], "O66": [9.52, 7.61, 6.35], "O67": [11.25, 2.11, 0.06], "O68": [6.72, 0.32, 0.61], "O69": [10.36, 11.32, 6.69], "O70": [6.73, 4.62, 9.4], "O72": [1.93, 6.47, 8.6], "O73": [2.22, 11.49, 3.63], "O74": [10.58, 2.13, 7.82], "O75": [7.61, 9.77, 9.49], "Ta76": [7.68, 8.68, 11.11], "Ta77": [8.28, 4.43, 2.24], "Ta79": [5.66, 6.24, 4.19], "Ta80": [9.96, 9.83, 2.48], "Ta81": [8.69, 1.83, 7.5], "Ta82": [6.67, 10.21, 7.91], "Ta83": [0.35, 2.13, 9.29], "Ta84": [7.61, 7.57, 6.41], "Ta85": [3.35, 3.33, 3.52], "Ta86": [1.49, 10.28, 4.89], "Ta89": [10.2, 0.62, 0.12], "Ta90": [0.87, 0.77, 3.1], "Ta92": [3.26, 2.77, 7.24], "Ta93": [0.8, 5.03, 5.7], "Ta96": [8.92, 1.26, 3.63], "Ta97": [3.65, 10.76, 7.83], "Ta98": [10.24, 9.4, 6.77], "Ta99": [3.7, 2.46, 10.69], "Ta100": [5.08, 10.68, 1.07], "Ta102": [10.99, 6.84, 2.97], "Ta103": [6.21, 4.8, 7.62], "Ta104": [2.11, 11.14, 0.09], "Cd105": [5.41, 0.01, 4.62]}}, {"charge": "−3", "unpaired_electrons": 0, "lowest_of_the_charges_tried_at_fermi_levels": "above 2.21 eV", "formation_energy_in_r2scan_ev": 12.53, "correction_included_in_hse06_ev": 0.64, "bonds_of_the_added_Cd": "O at 2.15, O at 2.15, O at 2.18, O at 2.19 Å", "unpaired_electrons_tried_in_either_method": [0], "starts": {"HSE06": 2, "r²SCAN": 8}, "largest_force_ev_per_angstrom": 0.026, "relaxed_positions_of_atoms_that_moved_over_0.15_angstrom": {"O1": [7.1, 5.62, 3.02], "O2": [3.83, 1.03, 7.72], "O3": [10.98, 1.23, 3.95], "O4": [6.26, 8.38, 7.42], "O5": [8.93, 11.04, 3.5], "O6": [-0.2, 5.69, 7.23], "O7": [11.27, 5.73, 4.45], "O8": [5.57, 2.47, 10.29], "O9": [7.77, 6.3, 8.0], "O11": [0.64, 4.04, 9.55], "O12": [8.6, 4.22, 0.33], "O13": [8.2, 9.6, 6.61], "O14": [4.87, 4.43, 3.98], "O15": [10.11, 8.32, 3.79], "O16": [6.92, 3.1, 1.8], "O17": [3.57, 3.35, 1.37], "O19": [8.31, 8.82, 2.02], "O20": [2.3, 4.52, 6.87], "O21": [2.25, 10.8, 9.09], "O22": [5.19, 10.57, 2.88], "O23": [1.2, 1.97, 7.52], "O24": [2.68, 10.7, 6.22], "O25": [2.14, 5.05, 4.17], "O26": [3.22, 2.56, 5.34], "O27": [5.14, 10.55, 9.04], "O28": [0.08, 9.47, 6.03], "O29": [9.07, 3.27, 3.4], "O30": [6.01, 9.16, 0.56], "O31": [3.33, 3.42, 9.13], "O32": [11.15, 0.21, 9.45], "O34": [6.81, 7.73, 4.69], "O35": [10.78, 11.68, 1.79], "O36": [7.26, 1.11, 4.17], "O37": [3.28, 9.89, 0.89], "O38": [1.7, 2.45, 3.18], "O39": [4.16, 0.5, 0.29], "O40": [1.97, 1.49, 10.06], "O42": [1.61, 0.48, 1.38], "O43": [0.04, 3.39, 5.63], "O44": [5.28, 10.82, 6.55], "O46": [8.58, 1.58, 9.79], "O47": [9.58, 10.13, 0.39], "O49": [10.95, 8.23, 1.47], "O51": [7.68, 0.31, 7.58], "O52": [9.79, 5.74, 2.12], "O53": [7.11, 6.86, 10.97], "O54": [10.67, 9.16, 8.52], "O55": [1.8, 6.93, 5.88], "O56": [1.12, 7.1, 2.85], "O57": [8.9, 1.35, 1.55], "O58": [0.62, 10.01, 0.07], "O59": [6.68, 5.66, 5.93], "O60": [-0.05, 10.47, 3.55], "O61": [10.05, 5.34, 9.31], "O62": [2.53, 8.83, 4.23], "O63": [5.03, 3.45, 7.09], "O64": [4.57, 1.66, 3.28], "O65": [0.99, 0.49, 5.29], "O66": [9.51, 7.61, 6.35], "O67": [11.26, 2.11, 0.06], "O68": [6.71, 0.3, 0.69], "O69": [10.35, 11.33, 6.68], "O70": [6.75, 4.62, 9.42], "O72": [1.94, 6.51, 8.64], "O73": [2.24, 11.48, 3.65], "O74": [10.58, 2.14, 7.82], "O75": [7.61, 9.78, 9.45], "Ta76": [7.65, 8.71, 11.08], "Ta77": [8.3, 4.45, 2.22], "Ta79": [5.65, 6.17, 4.2], "Ta80": [9.96, 9.85, 2.47], "Ta81": [8.69, 1.84, 7.5], "Ta82": [6.65, 10.22, 7.86], "Ta83": [0.34, 2.14, 9.3], "Ta84": [7.61, 7.57, 6.39], "Ta85": [3.55, 3.08, 3.46], "Ta86": [1.49, 10.25, 4.88], "Ta89": [10.2, 0.61, 0.12], "Ta90": [0.89, 0.77, 3.11], "Ta92": [3.23, 2.8, 7.17], "Ta93": [0.83, 5.05, 5.67], "Ta96": [8.93, 1.28, 3.63], "Ta97": [3.65, 10.83, 7.83], "Ta98": [10.23, 9.41, 6.76], "Ta99": [3.7, 2.46, 10.65], "Ta100": [5.05, 10.67, 1.14], "Ta102": [10.98, 6.88, 3.0], "Ta103": [6.19, 4.81, 7.64], "Ta104": [2.13, 11.14, 0.11], "Cd105": [5.36, 0.09, 4.57]}}]}